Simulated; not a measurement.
{"formula": "RbMnI3", "space_group": "P-1", "property": "refractive index and optical absorption", "method": {"name": "r²SCAN+U+rVV10 by independent particles, moved to HSE06's gap, without excitons, local fields, phonons or spin–orbit coupling", "program": "dft", "known_error": "We have no test on magnets, and in our tests on 54 other crystals with direct gaps over 1.2 eV, it missed the refractive index measured below the gap by 3% on average."}, "notes": ["In a magnet one shift for all transitions is crude, and those within an ion's own shell, which colour many such crystals, are missing. If p, d or f levels of I form a band edge, spin–orbit coupling mixes them, which can brighten a weak or forbidden transition, though not one that parity forbids, and can shrink the spread between polarisations.", "Spin–orbit coupling, which is left out, narrows the band gap by an estimated 0.20 eV, and may move the onsets by as much.", "The onsets share the error of HSE06's gap. We have no test on such salts of divalent manganese, and in our tests on ten ionic halides without moments, to which it gave 4 to 6 eV, HSE06 was 1.1 to 2.6 eV narrower than the measured band gap.", "The remaining notes are on the crystal's structure and ground state.", "In our tests on five chlorides and bromides, the gap in r²SCAN with a U was up to 1.5 eV too narrow.", "With spin–orbit coupling a gap in r²SCAN+U+rVV10 is usually too narrow, so it needn't be nearer the real one than the gap without.", "r²SCAN+U+rVV10 can choose the wrong magnetic order, or give one to a crystal that really has none."], "caution": "The crystal's structure or ground state is in some doubt; see the notes after the results.", "values": {"refractive_index_at_long_wavelengths": 1.86, "electronic_permittivity": 3.45, "refractive_index_at_589_nm": 1.91, "refractive_index_at_589_nm_by_polarisation": {"at 40° from a": 1.89, "at 10° from b": 1.91, "at 45° from c": 1.93}, "birefringence_at_long_wavelengths": 0.035, "birefringence_at_589_nm": 0.042, "abbe_number": 22, "onset_of_direct_absorption_at_1_per_μm_eV": 4.37, "onset_above_band_gap_eV": 0.05, "onset_of_direct_absorption_at_10_per_μm_eV": 4.59, "direct_absorption_at_589_nm_per_μm": 0, "efficiency_of_an_ideal_solar_cell_0.5_μm_thick_by_direct_absorption_percent": 0.0}, "structure": {"cell": {"a": 7.409, "b": 7.565, "c": 8.497, "alpha": 78.05, "beta": 87.29, "gamma": 69.56}, "sites": [["Rb", "2i", 0.2157, 0.4974, 0.2579], ["Mn", "2i", 0.366, 0.1661, 0.834], ["I", "2i", 0.1892, 0.1189, 0.5899], ["I", "2i", 0.242, 0.0157, 0.1271], ["I", "2i", 0.273, 0.5479, 0.8126]], "relaxed_in": "r²SCAN+U+rVV10 (U = 1.7 eV on Mn)", "starting_structure": "a calculated one from the Alexandria database"}, "ground_state": {"method": "r²SCAN+U+rVV10", "program": "dft", "energy_above_hull_meV_per_atom": 43, "magnetic_order": "antiferromagnetic"}, "notes_on_the_results": {"notes": ["Every transition is moved up by 0.62 eV, which makes the least direct gap 4.32 eV, as in HSE06. That is also its band gap.", "The transition across r²SCAN+U+rVV10's least direct gap is weak: its Kane energy 2|p|²/m is 0.51 eV, as a mean over polarisations. The first transition at that point whose mean Kane energy is 1 eV or more lies 0.36 eV higher.", "Some polarisation reaches 1 per μm at 4.33 eV, and at 4.46 eV all of them do, a spread of 0.13 eV. The first polarisation lies at 31° from b and the last at 20° from a, 82° apart.", "Up to 11 eV, the mean ε₂, smoothed by 0.1 eV, has peaks of 2.8 at 5.8 eV and 5.7 at 7.3 eV.", "The remaining notes are on the crystal's structure and ground state.", "The crystal's relaxation moved far from the starting structure.", "Another structure of this formula, one built by analogy in space group C2/m, lies 36 meV per atom below the crystal.", "The ground state's band edges weren't searched for again with spin–orbit coupling, so its gap with that may be too wide."]}, "run_times": {"this_property": ["HSE06 single point with band energies (20 atoms, 8 k-points, bands at 5 k-points, spin-polarised): 1.9 min on 32 vCPUs (Intel Xeon).", "r²SCAN+U+rVV10 single point with independent-particle optics (20 atoms, 60 k-points, 313 bands, k·p interpolation between the k-points, spin-polarised): 7.2 min on 16 vCPUs (Intel Xeon).", "r²SCAN+U+rVV10 single point with independent-particle optics (20 atoms, 60 k-points, 1 k-point for the optics, 84 empty bands, spin-polarised): 4.5 min on 16 vCPUs (Intel Xeon).", "Together these used 4.1 vCPU-hours."]}}